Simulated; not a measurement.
{"formula": "FeGaF5", "space_group": "Immm", "property": "altermagnetism and spin splitting", "method": {"name": "r²SCAN+U (U = 2.5 eV on Fe)", "program": "dft", "known_error": "Its classing of a given order agreed with a second analysis for all 137 antiferromagnets in our tests, so it is as sure as the calculated order and structure."}, "notes": ["The remaining notes are on the crystal's structure and ground state.", "In our tests on five chlorides and bromides, the gap in r²SCAN with a U was up to 1.5 eV too narrow. We have tested no fluoride, whose gap may be several eV too narrow.", "r²SCAN+U can choose the wrong magnetic order, or give one to a crystal that really has none."], "values": {"is_altermagnet": false, "largest_spin_moment_within_a_sphere_μB": 3.41}, "structure": {"cell": {"a": 3.707, "b": 6.289, "c": 7.632}, "sites": [["Fe", "2a", 0, 0, 0], ["Ga", "2c", 0.5, 0.5, 0], ["F", "2d", 0.5, 0, 0.5], ["F", "4h", 0, 0.3004, 0.5], ["F", "4i", 0, 0, 0.2535]], "relaxed_in": "r²SCAN+U (U = 2.5 eV on Fe)", "starting_structure": "a calculated one from the Alexandria database"}, "ground_state": {"method": "r²SCAN+U", "program": "dft", "energy_above_hull_meV_per_atom": 27, "magnetic_order": "antiferromagnetic"}, "notes_on_the_results": {"notes": ["In the calculated order, spins are opposed in all of the Fe–Fe pairs at 3.71 Å and in half at 5.28 Å. The real crystal's pattern can be another.", "It isn't an altermagnet, since a translation takes one spin's atoms to the other's, which makes the two spins' bands the same at every k-point. None of the orders that were searched is one."]}}